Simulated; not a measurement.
{"formula": "NiMn2O4", "space_group": "P1", "property": "electric field gradients and quadrupole couplings", "method": {"name": "r²SCAN+U (U = 2.4 eV on Ni and 1.7 eV on Mn)", "program": "our DFT code", "known_error": "In our tests on 74 crystals, none a known magnet or with a U, 83 quadrupole couplings lay typically 10% from the measured ones, but small ones can be far off, and in four salts with nearly degenerate d orbitals Fe's Mössbauer splittings were mostly 1.6 to 3 times too large."}, "notes": ["The gradients are for atoms at rest. Vzz is the tensor's principal value of largest size. A coupling is the size of eQVzz/h, for the isotope's tabulated quadrupole moment Q (Stone, IAEA, INDC(NDS)-0833, 2021). A site's number counts its element's sites in the structure's order.", "The gradient at Ni1, Ni2, Ni3 and Ni4 is less sure than the known error says. In our repeats of gradients over 0.3 × 10²¹ V/m² that passed our other checks, our DFT code's and VASP's sizes differed by over a quarter at 17 of 48 sites of Ni and 12 of 44 of Ir, against 4% of all others.", "The gradients are those of the magnetic state, whose order, uneven filling of the orbitals or slight distortion can give a site a gradient or an asymmetry that the structure's symmetry forbids. Where it makes a site's atoms differ, the largest is given. An NQR line leaves out the hyperfine field of that order, which would split it.", "The remaining notes are on the crystal's structure and ground state.", "In our tests on oxides, the gap in r²SCAN with a U missed measured ones by 0.5 eV on average, and was about as often too wide as too narrow.", "r²SCAN+U can choose the wrong magnetic order, or give one to a crystal that really has none.", "With a U, an order of the d orbitals can distort a crystal far more than it really does."], "caution": "Some of these results are doubtful; see the notes after them.", "structure": {"cell": {"a": 5.929, "b": 5.96, "c": 10.228, "alpha": 73.63, "beta": 73.64, "gamma": 60.81}, "sites": [["Ni", "1a", 0, 0, 0], ["Ni", "1a", 0.0714, 0.0625, 0.3115], ["Ni", "1a", 0.5744, 0.5644, 0.8144], ["Ni", "1a", 0.8356, 0.8008, 0.5625], ["Mn", "1a", 0.0706, 0.5629, 0.8141], ["Mn", "1a", 0.0722, 0.5663, 0.311], ["Mn", "1a", 0.1527, 0.1259, 0.6245], ["Mn", "1a", 0.3104, 0.3251, 0.0634], ["Mn", "1a", 0.5102, 0.4829, 0.5021], ["Mn", "1a", 0.5764, 0.0609, 0.3129], ["Mn", "1a", 0.5784, 0.0599, 0.8129], ["Mn", "1a", 0.6344, 0.6432, 0.1252], ["O", "1a", 0.1761, 0.2306, 0.948], ["O", "1a", 0.1805, 0.6917, 0.4193], ["O", "1a", 0.1977, 0.6534, 0.9394], ["O", "1a", 0.2128, 0.2138, 0.4138], ["O", "1a", 0.4067, 0.4528, 0.1803], ["O", "1a", 0.4273, 0.4198, 0.7141], ["O", "1a", 0.4276, 0.9956, 0.1858], ["O", "1a", 0.4879, 0.925, 0.6984], ["O", "1a", 0.6475, 0.2025, 0.9431], ["O", "1a", 0.7119, 0.1482, 0.4274], ["O", "1a", 0.7185, 0.7047, 0.9176], ["O", "1a", 0.7402, 0.6682, 0.4266], ["O", "1a", 0.9335, 0.9163, 0.203], ["O", "1a", 0.9457, 0.4559, 0.7049], ["O", "1a", 0.9742, 0.8908, 0.6971], ["O", "1a", 0.9842, 0.4295, 0.1903]], "relaxed_in": "r²SCAN+U (U = 2.4 eV on Ni and 1.7 eV on Mn)", "starting_structure": "a calculated one from the Materials Project"}, "values": {"sites": {"Ni1": {"Vzz_1e21_V_per_m2": 4.61, "asymmetry": 0.49, "isotope": "61Ni", "quadrupole_coupling_size_MHz": 18.0, "highest_NQR_line_MHz": 9.37}, "Ni2": {"Vzz_1e21_V_per_m2": 2.71, "asymmetry": 0.92, "isotope": "61Ni", "quadrupole_coupling_size_MHz": 10.6, "highest_NQR_line_MHz": 6.01}, "Ni3": {"Vzz_1e21_V_per_m2": -1.61, "asymmetry": 0.44, "isotope": "61Ni", "quadrupole_coupling_size_MHz": 6.31, "highest_NQR_line_MHz": 3.25}, "Ni4": {"Vzz_1e21_V_per_m2": 1.87, "asymmetry": 0.16, "isotope": "61Ni", "quadrupole_coupling_size_MHz": 7.33, "highest_NQR_line_MHz": 3.68}, "Mn1": {"Vzz_1e21_V_per_m2": -1.13, "asymmetry": 0.36, "Vzz_axis": "at 18° to its shortest bond (to O)", "isotope": "55Mn", "quadrupole_coupling_size_MHz": 9.05, "highest_NQR_line_MHz": 2.65}, "Mn2": {"Vzz_1e21_V_per_m2": -1.19, "asymmetry": 0.72, "Vzz_axis": "at 18° to its shortest bond (to O)", "isotope": "55Mn", "quadrupole_coupling_size_MHz": 9.49, "highest_NQR_line_MHz": 2.63}, "Mn3": {"Vzz_1e21_V_per_m2": 1.54, "asymmetry": 0.79, "Vzz_axis": "at 51° to its shortest bond (to O)", "isotope": "55Mn", "quadrupole_coupling_size_MHz": 12.3, "highest_NQR_line_MHz": 3.36}, "Mn4": {"Vzz_1e21_V_per_m2": -0.71, "asymmetry": 0.99, "isotope": "55Mn", "quadrupole_coupling_size_MHz": 5.63, "highest_NQR_line_MHz": 1.49}, "Mn5": {"Vzz_1e21_V_per_m2": 1.13, "asymmetry": 0.68, "Vzz_axis": "at 44° to its shortest bond (to O)", "isotope": "55Mn", "quadrupole_coupling_size_MHz": 8.99, "highest_NQR_line_MHz": 2.51}, "Mn6": {"Vzz_1e21_V_per_m2": -2.5, "asymmetry": 0.38, "Vzz_axis": "at 79° to its shortest bond (to O)", "isotope": "55Mn", "quadrupole_coupling_size_MHz": 19.9, "highest_NQR_line_MHz": 5.82}, "Mn7": {"Vzz_1e21_V_per_m2": -2.0, "asymmetry": 0.47, "Vzz_axis": "at 71° to its shortest bond (to O)", "isotope": "55Mn", "quadrupole_coupling_size_MHz": 15.9, "highest_NQR_line_MHz": 4.6}, "Mn8": {"Vzz_1e21_V_per_m2": 1.23, "asymmetry": 0.88, "Vzz_axis": "at 14° to its shortest bond (to O)", "isotope": "55Mn", "quadrupole_coupling_size_MHz": 9.82, "highest_NQR_line_MHz": 2.65}, "O1": {"Vzz_1e21_V_per_m2": -5.03, "asymmetry": 0.35, "isotope": "17O", "quadrupole_coupling_size_MHz": 3.12, "highest_NQR_line_MHz": 0.913}, "O2": {"Vzz_1e21_V_per_m2": 5.64, "asymmetry": 0.13, "isotope": "17O", "quadrupole_coupling_size_MHz": 3.49, "highest_NQR_line_MHz": 1.04}, "O3": {"Vzz_1e21_V_per_m2": -4.0, "asymmetry": 0.53, "isotope": "17O", "quadrupole_coupling_size_MHz": 2.48, "highest_NQR_line_MHz": 0.708}, "O4": {"Vzz_1e21_V_per_m2": 4.73, "asymmetry": 0.79, "isotope": "17O", "quadrupole_coupling_size_MHz": 2.93, "highest_NQR_line_MHz": 0.802}, "O5": {"Vzz_1e21_V_per_m2": -5.88, "asymmetry": 0.36, "isotope": "17O", "quadrupole_coupling_size_MHz": 3.64, "highest_NQR_line_MHz": 1.06}, "O6": {"Vzz_1e21_V_per_m2": 4.18, "asymmetry": 0.86, "isotope": "17O", "quadrupole_coupling_size_MHz": 2.59, "highest_NQR_line_MHz": 0.701}, "O7": {"Vzz_1e21_V_per_m2": 4.52, "asymmetry": 0.91, "isotope": "17O", "quadrupole_coupling_size_MHz": 2.8, "highest_NQR_line_MHz": 0.751}, "O8": {"Vzz_1e21_V_per_m2": 3.67, "asymmetry": 0.16, "isotope": "17O", "quadrupole_coupling_size_MHz": 2.27, "highest_NQR_line_MHz": 0.679}, "O9": {"Vzz_1e21_V_per_m2": -4.46, "asymmetry": 0.95, "isotope": "17O", "quadrupole_coupling_size_MHz": 2.76, "highest_NQR_line_MHz": 0.736}, "O10": {"Vzz_1e21_V_per_m2": 3.71, "asymmetry": 0.15, "isotope": "17O", "quadrupole_coupling_size_MHz": 2.3, "highest_NQR_line_MHz": 0.686}, "O11": {"Vzz_1e21_V_per_m2": -4.06, "asymmetry": 1.0, "isotope": "17O", "quadrupole_coupling_size_MHz": 2.52, "highest_NQR_line_MHz": 0.666}, "O12": {"Vzz_1e21_V_per_m2": 6.45, "asymmetry": 0.25, "isotope": "17O", "quadrupole_coupling_size_MHz": 4.0, "highest_NQR_line_MHz": 1.18}, "O13": {"Vzz_1e21_V_per_m2": -4.54, "asymmetry": 0.76, "isotope": "17O", "quadrupole_coupling_size_MHz": 2.81, "highest_NQR_line_MHz": 0.774}, "O14": {"Vzz_1e21_V_per_m2": 5.81, "asymmetry": 0.13, "isotope": "17O", "quadrupole_coupling_size_MHz": 3.59, "highest_NQR_line_MHz": 1.07}, "O15": {"Vzz_1e21_V_per_m2": 6.98, "asymmetry": 0.27, "isotope": "17O", "quadrupole_coupling_size_MHz": 4.32, "highest_NQR_line_MHz": 1.28}, "O16": {"Vzz_1e21_V_per_m2": -4.51, "asymmetry": 0.6, "isotope": "17O", "quadrupole_coupling_size_MHz": 2.79, "highest_NQR_line_MHz": 0.79}}}, "ground_state": {"method": "r²SCAN+U", "program": "our DFT code", "energy_above_hull_meV_per_atom": 28, "magnetic_order": "ferrimagnetic"}, "notes_on_the_results": {"notes": ["By Löwdin's projections, Mn3's d orbitals hold 5.21 electrons, and dxy + dx²−y² − (dxz + dyz)/2 − dz² is +0.02, with z along the axis of Vzz; Mn6's d orbitals hold 5.04 electrons, and dxy + dx²−y² − (dxz + dyz)/2 − dz² is −0.25, with z along the axis of Vzz; Mn7's d orbitals hold 5.04 electrons, and dxy + dx²−y² − (dxz + dyz)/2 − dz² is −0.19, with z along the axis of Vzz. These counts move charge from anions to cations, so they compare only between sites with like neighbours, and to about 0.03 electron. A positive imbalance makes Vzz more positive, but uneven p orbitals, which aren't counted, often outweigh it.", "Where the asymmetry is near 1, Vzz's sign and axis say little.", "The remaining notes are on the crystal's structure and ground state.", "The crystal's relaxation began in space group Cm with 28 atoms in the primitive cell, and didn't keep that symmetry.", "The crystal lies 28 meV per atom above another structure of this formula, one built by analogy with a form of NiAl₂O₄, in space group P4_122.", "The electrons with a U may settle in several states, and this is the lowest that a search found in this cell."]}, "run_times": {"this_property": ["Our DFT code, r²SCAN+U single point with electric field gradients (28 atoms, 140 k-points, spin-polarised): 3.7 min on 16 vCPUs (AMD EPYC).", "Our DFT code, r²SCAN+U single point (28 atoms, 140 k-points, spin-polarised): 4.7 min on 16 vCPUs (AMD EPYC).", "Together these used 2.2 vCPU-hours."]}}